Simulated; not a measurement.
{"formula": "Ag5Au2Ga2", "space_group": "C2/m", "property": "Mössbauer parameters", "of": {"nucleus": "197Au"}, "method": {"name": "r²SCAN", "program": "dft", "known_error": "Those of linear gold(I) were 11 to 38% too small, and those of square-planar gold(III) up to 1.9 mm/s off, most of all where the measured one is near zero."}, "notes": ["Spin–orbit coupling is left out, which can move the gradients at and beside Au. In our tests it moved some heavy elements' by next to nothing, and Bi's in Bi₂Se₃ by over half.", "Where the asymmetry is near 1, the signs and Vzz's axis say little.", "The line was fitted to shifts from −1.47 to +2.45 mm/s, so one outside that range may be further off."], "values": {"sites": {"Au": {"isomer_shift_mm_per_s": null, "quadrupole_splitting_mm_per_s": 0.75, "Vzz_1e21_V_per_m2": 6.36, "asymmetry": 0.85, "Vzz_axis": "at 65° to its shortest bond (to Ga)"}}}, "structure": {"cell": {"a": 8.509, "b": 4.062, "c": 9.367, "beta": 97.76}, "sites": [["Ag", "2a", 0, 0, 0], ["Ag", "4i", 0.1693, 0, 0.5761], ["Ag", "4i", 0.2915, 0, 0.8953], ["Au", "4i", 0.4201, 0, 0.2278], ["Ga", "4i", 0.119, 0, 0.2943]], "relaxed_in": "r²SCAN", "starting_structure": "a calculated one from the Alexandria database"}, "ground_state": {"method": "r²SCAN", "program": "dft", "energy_above_hull_meV_per_atom": 76, "magnetic_order": "none"}, "notes_on_the_results": {"notes": ["The parameters are for atoms at rest. Velocities are for the γ ray of 77.3 keV. The splitting has the sign of eQVzz, for the ground level's tabulated quadrupole moment Q of +547 mb (Stone, IAEA, INDC(NDS)-0833, 2021).", "At Au the isomer shift comes out as +2.46 mm/s.", "By Löwdin's projections in the DFT code, Au's d orbitals hold 9.70 electrons, and dxy + dx²−y² − (dxz + dyz)/2 − dz² is −0.06, with z along the axis of Vzz. These counts move charge from anions to cations, so they compare only between sites with like neighbours, and to about 0.03 electron. A positive imbalance makes Vzz more positive, but uneven p orbitals, which aren't counted, often outweigh it.", "The isomer shift is against a source in Pt, from the density at the nucleus by a straight line that is fitted to the measured shifts of 12 sites. It misses those by nearly a fifth of their range, so the shift isn't given as a value."]}, "run_times": {"this_property": ["r²SCAN single point with electric field gradients (9 atoms, 2,400 k-points): 74 s on 16 vCPUs (Intel Xeon).", "r²SCAN single point with electric field gradients on a coarser k-mesh as a check (9 atoms, 1,296 k-points): 42 s on 16 vCPUs (Intel Xeon).", "r²SCAN single point (9 atoms, 588 k-points): 15 s on 16 vCPUs (AMD EPYC).", "Together these used 35 vCPU-minutes."]}}